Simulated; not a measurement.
{"formula": "Cs3Ga2F9", "space_group": "P6_3/mmc", "property": "elastic stiffness", "method": {"name": "r²SCAN, from the stresses under strains of about 1% with the atoms relaxed, at 0 K", "program": "dft", "known_error": "In our tests of r²SCAN on semiconductors and insulators without moments, the bulk modulus was typically 6% from the measured one (167 crystals), and the shear modulus 4%, mostly too high (57)."}, "notes": ["The constants are the independent ones, in Voigt's notation, with x along a and y in the plane of a and b.", "The first three moduli are a polycrystal's, as Hill's means of Reuss's and Voigt's bounds, and they give the sound speeds and the Debye temperature. The hydrostatic bulk modulus is a single crystal's, in the limit of zero pressure. The minimum conductivity is Cahill's estimate of what vibrations alone would carry in the same solid fully disordered, at high temperature, and isn't the crystal's.", "An elastically stable crystal can still have unstable vibrations.", "The remaining notes are on the crystal's structure and ground state.", "The gap of a halide in r²SCAN is typically 25 to 35% too narrow, by our tests."], "values": {"bulk_modulus_GPa": 25.1, "shear_modulus_GPa": 12.1, "young_modulus_GPa": 31.3, "poisson_ratio": 0.29, "elastically_stable": true, "elastic_constants_GPa": {"C11": 46.2, "C12": 23.9, "C13": 14.1, "C33": 35.0, "C44": 12.3}, "density_g_per_cm3": 4.65, "hydrostatic_bulk_modulus_GPa": 24.5, "bulk_modulus_bounds_GPa": [24.5, 25.7], "shear_modulus_bounds_GPa": [12.0, 12.2], "universal_anisotropy_index": 0.11, "bulk_over_shear_modulus": 2.08, "young_moduli_along_x_y_z_GPa": [32.3, 32.3, 29.3], "linear_compressibilities_along_x_y_z_per_TPa": [10.2, 10.2, 20.4], "longitudinal_sound_speed_km_per_s": 2.98, "transverse_sound_speed_km_per_s": 1.61, "mean_sound_speed_km_per_s": 1.8, "debye_temperature_K": 204, "minimum_lattice_thermal_conductivity_W_per_m_K": 0.5}, "structure": {"cell": {"a": 6.309, "c": 14.702}, "sites": [["Cs", "2c", "1/3", "2/3", 0.25], ["Cs", "4f", "1/3", "2/3", 0.5665], ["Ga", "4e", 0, 0, 0.1533], ["F", "6h", 0.8695, 0.739, 0.25], ["F", "12k", 0.1481, 0.2962, 0.0955]], "relaxed_in": "r²SCAN", "starting_structure": "a calculated one from the Materials Cloud three-dimensional crystals database, as copied in the data set Massive Atomic Diversity"}, "ground_state": {"method": "r²SCAN", "program": "dft", "energy_above_hull_meV_per_atom": 0, "magnetic_order": "none"}, "run_times": {"this_property": ["r²SCAN relaxation in a fixed cell for the elastic constants, 5 runs (28 atoms, 50 k-points): from 11 s (1 step) to 26 s (5 steps) on 16 vCPUs (AMD EPYC), summing to 95 s."]}}